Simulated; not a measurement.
{"formula": "Cs3Bi2Br9", "space_group": "P-3m1", "property": "relaxed structure and ground state", "method": {"name": "PBE0", "program": "dft", "in_general": "The crystal is relaxed with density functional theory in a plane-wave PAW code, using PBE0, a hybrid functional with a quarter of exact exchange, with spin. DFT starts from a learned potential's guess (PET-MAD or PET-OMat) where that lies near the starting structure, and from the starting structure too where the guess goes far. A few collinear magnetic orders are tried wherever a moment survives, and the relaxation keeps the starting symmetry unless such an order lowers it. All this is at 0 K, for perfectly ordered crystals, without zero-point energy, spin–orbit coupling, a Hubbard U or long-range dispersion forces. Here r²SCAN relaxes each crystal first and searches its magnetic orders. PBE0 then relaxes it again on a coarser k-mesh, and its energy is corrected to the usual mesh by the change that r²SCAN shows between the two. In HSE06, where we tested it, that leaves an error of about 2 meV per atom in an insulator, and up to 20 in a metal. Where both functionals give a crystal no moments and a gap of over 0.15 eV, and r²SCAN shows that the coarser mesh displaces its structure, that is corrected in the same way.", "caveats": ["PBE0 is meant for wide gaps. In our tests, those that it put under 5 eV were 0.5 eV too wide on average, though ZnO's and AgCl's were a little too narrow.", "Spin–orbit coupling, which is left out, may narrow this gap. In our tests on 266 insulators with bismuth, pooled over methods from PBE and r²SCAN to hybrids and G₀W₀, it took 0.45 eV off the gap in the median, and up to 1.7."]}, "structure": {"cell": {"a": 8.149, "c": 10.025}, "sites": [["Cs", "1a", 0, 0, 0], ["Cs", "2d", "1/3", "2/3", 0.3369], ["Bi", "2d", "1/3", "2/3", 0.8138], ["Br", "3e", 0.5, 0, 0], ["Br", "6i", 0.1712, 0.8288, 0.6658]], "relaxed_in": "PBE0", "starting_structure": "a measured one from the Crystallography Open Database", "before_relaxation": {"space_group": "P-3m1", "cell": {"a": 7.972, "c": 9.867}, "sites": [["Cs", "1a", 0, 0, 0], ["Cs", "2d", "1/3", "2/3", 0.3331], ["Bi", "2d", "1/3", "2/3", 0.8082], ["Br", "3e", 0.5, 0, 0], ["Br", "6i", 0.1676, 0.8324, 0.6606]]}}, "values": {"volume_Å3_per_atom": 41.18, "density_g_per_cm3": 4.42, "formation_energy_eV_per_atom": -1.369, "band_gap_eV": 3.98, "least_direct_gap_eV": 3.98, "magnetic_order": "none"}, "measured": ["Measured at an unlisted temperature: a = 7.972 Å and c = 9.867 Å (Lazarini, Acta Crystallographica B 33, 2961, 1977; COD 2106376). The relaxed volume is 6.2% larger. In the measured cell, the relaxed fractional coordinates put every atom within 0.08 Å of its measured place."], "notes_on_the_results": {"notes": ["Relaxed Cs₃Bi₂Br₉: space group P-3m1, 14 atoms in the primitive cell, 41.18 Å³ per atom, 4.42 g/cm³", "Neighbours: Cs1 has 12 Br (6 at 4.07 and 6 at 4.13 Å) [CsBr₁₂ cuboctahedron]. Cs2 has 12 Br (3 at 4.01, 6 at 4.08 and 3 at 4.12 Å) [CsBr₁₂ cuboctahedron]. Bi has 6 Br (3 at 2.73 and 3 at 3.00 Å). Br1 has 2 Bi at 3.00 Å (180° apart) and 4 Cs (2 at 4.07 and 2 at 4.12 Å). Br2 has 1 Bi at 2.73 Å and 4 Cs (1 at 4.01, 2 at 4.08 and 1 at 4.13 Å).", "Formation energy: −1.369 eV per atom, from bcc Cs (space group Im-3m), rhombohedral Bi (space group R-3m) and solid Br₂ (space group Cmce).", "Magnetism: no moments.", "r²SCAN had relaxed the crystal to 39.74 Å³ per atom.", "Band gap (PBE0): 3.98 eV, direct, at Γ. Spin–orbit coupling, which is left out, may narrow this gap. In our tests on 266 insulators with bismuth, pooled over methods from PBE and r²SCAN to hybrids and G₀W₀, it took 0.45 eV off the gap in the median, and up to 1.7. On this structure r²SCAN's gap is 2.97 eV, and direct. PBE0 is meant for wide gaps. In our tests, those that it put under 5 eV were 0.5 eV too wide on average, though ZnO's and AgCl's were a little too narrow."]}, "run_times": {"this_calculation": ["r²SCAN single point, 3 runs (14 atoms): from 7 s (18 k-points) to 11 s (100 k-points) on 4 vCPUs (AMD EPYC), summing to 28 s.", "r²SCAN relaxation (14 atoms, 18 k-points, 6 steps): 12 s on 4 vCPUs (AMD EPYC).", "r²SCAN relaxation (14 atoms, 100 k-points, 2 steps): 10 s on 16 vCPUs (Intel Xeon).", "PBE0 relaxation (14 atoms, 18 k-points, 7 steps): 1.8 min on 16 vCPUs (Intel Xeon).", "r²SCAN single point with band energies (14 atoms, 18 k-points, bands at 35 k-points): 8 s on 16 vCPUs (AMD EPYC).", "r²SCAN single point with band energies (14 atoms, 18 k-points, bands at 4 k-points): 8 s on 4 vCPUs (AMD EPYC).", "PBE0 single point (14 atoms, 18 k-points): 14 s on 16 vCPUs (AMD EPYC).", "Together these used 41 vCPU-minutes."]}}